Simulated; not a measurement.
{"formula": "Ba2BiInSe5", "space_group": "Cmc2_1", "property": "point defect", "of": {"defect": "In vacancy"}, "method": {"name": "HSE06 supercell at one k-point, with the atoms held where r²SCAN+rVV10 left them after a search in PBEsol, and corrected for its size", "program": "VASP 6.6.1, with our DFT code for the band gap and the permittivities, and pydefect 0.10.1 for the correction", "known_error": "This sort of defect wasn't checked systematically, but donors' levels deeper than 0.1 eV were 0.3 eV from measured ones on average, and anion vacancies' 0.5 eV."}, "notes": ["Charges from +3 to −3 were calculated, in a supercell of 54 atoms whose images lie 11.5 Å apart. There, at one mean-value k-point, away from Γ, VASP relaxed 47 defect structures with PBEsol, and then, with r²SCAN+rVV10, the best at each charge that the defect held. A relaxation stops, often at its first step in the second functional, once it is predicted to gain under 4 meV more in the first or 8 meV in the second, and that gain is counted. One that runs out of steps may have up to 50 meV left. The size correction (after Kumagai and Oba) uses a static permittivity of 16 to 37 by axis.", "At a charge of −1 or above, the vacancy's holes can bond the anions around it in many ways. So further starting structures brought those anions together, or moved one towards the empty site. The most promising new structures, if any, were also relaxed in r²SCAN+rVV10, and count where it finds them clearly lower. A still lower one isn't ruled out."], "caution": "Some of these results are doubtful; see the notes after them.", "structure": {"cell": {"a": 4.325, "b": 19.093, "c": 13.23}, "sites": [["Ba", "4a", 0, 0.1134, 0], ["Ba", "4a", 0, 0.129, 0.3735], ["Bi", "4a", 0, 0.2163, 0.6632], ["In", "4a", 0, 0.442, 0.2438], ["Se", "4a", 0, 0.045, 0.6322], ["Se", "4a", 0, 0.2847, 0.0177], ["Se", "4a", 0, 0.3125, 0.32], ["Se", "4a", 0, 0.3585, 0.6843], ["Se", "4a", 0, 0.4957, 0.914]], "relaxed_in": "r²SCAN+rVV10", "starting_structure": "a measured one from the Crystallography Open Database"}, "values": {"host_band_gap_eV": 1.78, "stable_charges": [3, 1, -1, -3], "transition_levels": [{"charges": "+3/+1", "above_valence_band_eV": 0.33, "below_conduction_band_eV": 1.45}, {"charges": "+1/-1", "above_valence_band_eV": 0.86, "below_conduction_band_eV": 0.92}, {"charges": "-1/-3", "above_valence_band_eV": 1.21, "below_conduction_band_eV": 0.57}]}, "ground_state": {"method": "r²SCAN+rVV10", "program": "our DFT code", "energy_above_hull_meV_per_atom": 0, "magnetic_order": "none"}, "notes_on_the_results": {"notes": ["VASP then ran HSE06 on seven of the defect's structures and on the perfect cell, with the atoms held. Those are the states that were stable in r²SCAN or might become so, and the hybrid hasn't tested any other charge. The valence-band top is the perfect cell's highest level, moved by r²SCAN's step from its k-point to the true top, and the gap of 1.8 eV is HSE06's by our DFT code. These values leave out spin–orbit coupling, which narrows the ground state's gap by 0.10 eV.", "As the Fermi level rises through the gap, the defect's charge goes from +3 to +1, then −1, then −3. (+3/+1) lies 0.33 eV above the valence-band top and 1.45 eV below the conduction-band bottom. It takes more than one electron at once (negative U), and there the charge +2 lies 0.17 eV higher. (+1/−1) lies 0.86 eV above the valence-band top and 0.92 eV below the conduction-band bottom. It takes more than one electron at once (negative U), and there the charge 0 lies 0.48 eV higher. (−1/−3) lies 1.21 eV above the valence-band top and 0.57 eV below the conduction-band bottom. It takes more than one electron at once (negative U), and there the charge −2 lies 0.29 eV higher.", "Counting from the valence-band top, the study from r²SCAN+rVV10's energies, in the same gap, has (+3/+1) at 0.23 eV; (+1/−1) at 0.75 eV; (−1/−3) at 1.07 eV.", "At a charge of −3, its 4 nearest Se (at first 2.55 to 2.67 Å away) move by up to 0.3 Å outwards and 0.1 Å inwards. At a charge of −1, one Se atom nearby moves 1.2 Å towards the site, and then has 1 Se at 2.38 Å and 1 In at 2.72 Å, while one other Se atom moves 0.8 Å towards the site. At a charge of +1, one Se atom nearby moves 2.9 Å, into the empty site, and then has 3 Se at 2.40 to 2.64 Å. At a charge of +3, one Se atom nearby moves 2.4 Å, into the empty site, and then has 2 Se at 2.39 Å, and 5 atoms have between them formed 3 Se–Se bonds of 2.39 to 2.50 Å.", "At a charge of +1 it has in effect become Se on In's site beside a vacancy of Se. No barrier to that change was calculated, so a plain vacancy may persist, with other levels. Only the nearest neighbours are listed, so longer bonds may be left out.", "The remaining notes are on the crystal's structure and ground state.", "Spin–orbit coupling narrows the gap in r²SCAN+rVV10 little, if at all. In our tests on such compounds of Pb, Bi or Po, that gap was typically 20 to 30% narrower than HSE06's, which may itself be too wide."]}, "run_times": {"this_property": ["Our DFT code, r²SCAN single point, 2 runs (18 atoms): 53 s (20 k-points) and 2.5 min (80 k-points) on 4 vCPUs (Intel Xeon).", "Our DFT code, r²SCAN single point with band energies (18 atoms, 20 k-points, bands at 48 k-points): 37 s on 16 vCPUs (AMD EPYC).", "Our DFT code, r²SCAN single point with band energies, 3 runs (18 atoms): from 70 s (20 k-points, bands at 6 k-points) to 82 s (60 k-points, bands at 4 k-points) on 4 vCPUs (Intel Xeon), summing to 3.9 min.", "Our DFT code, HSE06 single point with band energies (18 atoms, 24 k-points, bands at 1 k-point): 3.5 min on 32 vCPUs (AMD EPYC).", "Our DFT code, r²SCAN DFPT Γ-point phonons, permittivity and Born charges with their ground state (18 atoms, 40 k-points, further k-points of its own for the field's response): 18 min on 4 vCPUs (Intel Xeon 6975P-C).", "pydefect, finite-size charge corrections, 58 runs: 2 to 4 s each on 4 vCPUs, summing to 2.3 min.", "Its runs, timed or not, include those on the perfect crystal, and the semilocal search for the defect's structures."]}}